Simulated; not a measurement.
{"formula": "Sc4In2O9", "space_group": "P-3c1", "property": "doping limits", "method": {"name": "r²SCAN supercells of the charged native defects, at one k-point, corrected for their size, and set against HSE06's band edges", "program": "VASP 6.6.1, with our DFT code for the band edges and the permittivity, and pydefect 0.10.1 for the correction", "known_error": "Where two crystals' limits differed by 0.75 eV or more, the one with the lower value had reached the higher measured carrier density in 26 of 26 p-type pairs, mostly against three oxides, and 36 of 47 n-type ones, and in wide gaps the limits can be too hopeful by 0.7 eV or more."}, "notes": ["The limits are from vacancies of Sc, In and O; interstitial Sc, In and O; the antisites O on Sc, O on In, Sc on O, In on O and In on Sc. Net charges are in brackets, with any spin. With its electrons paired, each is taken at its usual charges, or, if it has none, at growing charges of both signs, up to one that is too great for it, and beyond 4 only as far as its ions' full charges lead. Unpaired electrons are tried where one of those states has a level for them. A listed state needn't be the defect's stable one anywhere in the gap, and at a high charge may include carriers that the host traps beside it. The supercell has 120 atoms, and its images lie 10.8 Å apart. There, at one mean-value k-point, away from Γ, VASP relaxed 114 defect structures with PBEsol, and then, with r²SCAN, each defect's best at each charge that it held. A relaxation stops, often at its first step in the second functional, once it is predicted to gain under 4 meV more in the first or 8 meV in the second, and that gain is counted. One that runs out of steps may have up to 50 meV left. The size correction (after Kumagai and Oba) uses a static permittivity of 15.8 to 17.3 by axis.", "A limit is the Fermi level at which the first of these native defects costs nothing, and says nothing of whether a dopant dissolves or is shallow.", "The remaining notes are on the crystal's structure and ground state.", "The gap in r²SCAN is typically 20 to 30% too narrow, by our tests."], "caution": "Some of these results are doubtful; see the notes after them.", "values": {"host_band_gap_eV": 5.43, "p_type_limit_above_valence_band_eV": null, "n_type_limit_below_conduction_band_eV": 1.04, "growth_for_these_limits": "the best for each doping"}, "structure": {"cell": {"a": 5.382, "c": 14.412}, "sites": [["Sc", "4d", "1/3", "2/3", 0.022], ["Sc", "4d", "1/3", "2/3", 0.3116], ["In", "4c", 0, 0, 0.1426], ["O", "6f", 0.3069, 0, 0.25], ["O", "12g", 0.0339, 0.3764, 0.9177]], "relaxed_in": "r²SCAN", "starting_structure": "a calculated one from the Alexandria database"}, "ground_state": {"method": "r²SCAN", "program": "our DFT code", "energy_above_hull_meV_per_atom": 45, "magnetic_order": "none"}, "notes_on_the_results": {"notes": ["Aligned by the mean electrostatic potential, HSE06's valence-band top lies 0.68 eV below r²SCAN's, and its conduction-band bottom 0.30 eV above r²SCAN's, whose gap is 4.44 eV with the supercell's settings. The chemical potentials are bounded by the crystal's competing phases, calculated in our DFT code with r²SCAN at 0 K, and by O₂ at 1000 K and 1 bar, with free energies from CODATA and the NIST-JANAF tables. Any lower form of its own formula is ignored. These energies put the crystal 45 meV per atom above its competing phases of other formulas, so it is taken as level with them, which narrows the chemical potentials' range or fixes them.", "p-type limit: not settled, since the atoms didn't settle around one form of Sc on O (5+), which might pin first. The structures that did settle put it at 0.91 eV or more, counted from the valence-band top into the gap. With the Fermi level at that value, interstitial Sc (3+) costs nothing. This is with chemical potentials, counted from the elements at 0 K, of −7.99 eV for Sc, −2.98 eV for In and −1.10 eV for O, in equilibrium with O₂ gas at 1000 K and 1 bar, solid In₂O₃ from the Materials Project and solid Sc₂O₃ from the Materials Project.", "In that growth, with the Fermi level at the valence-band top, the formation energies, in the order in which the donors would pin it, are −2.72 eV for interstitial Sc (3+), −1.67 eV for the O vacancy (2+), −2.50 eV for interstitial In (3+), −2.19 eV for In on O (5+), −2.15 eV for Sc on O (5+), −0.66 eV for In on O (4+, spin 1/2), −0.34 eV for Sc on O (4+, spin 1/2), 0.89 eV for In on O (3+), 1.06 eV for interstitial Sc (2+, spin 1/2), 1.64 eV for Sc on O (3+), 2.00 eV for interstitial In (2+, spin 1/2), 1.40 eV for the O vacancy (+, spin 1/2), 4.72 eV for In on O (2+, spin 1/2), 4.95 eV for O on Sc (2+, spin 3/2), 5.34 eV for Sc on O (2+, spin 1/2), 5.31 eV for interstitial In (+), 5.82 eV for O on Sc (+, spin 1), 5.95 eV for O on In (+), 8.42 eV for In on O (+) and 9.88 eV for Sc on O (+). Interstitial Sc (3+) has 6 O at 2.09 Å.", "n-type limit: 1.04 eV, counted from the conduction-band bottom into the gap. With the Fermi level there, the In vacancy (3−) costs nothing. This is with chemical potentials, counted from the elements at 0 K, of −5.02 eV for Sc, 0.00 eV for In and −3.08 eV for O, in equilibrium with elemental In, solid In₂O₃ from the Materials Project and solid Sc₂O₃ from the Materials Project.", "In that growth, with the Fermi level at the conduction-band bottom, the formation energies, in the order in which the acceptors would pin it, are −3.12 eV for the In vacancy (3−), −2.85 eV for the Sc vacancy (3−), −2.82 eV for O on In (5−), −2.21 eV for O on Sc (5−), −0.84 eV for interstitial O (2−), −0.77 eV for O on In (4−, spin 1/2), −0.36 eV for O on Sc (4−, spin 1/2), 0.23 eV for In on Sc (−, spin 1/2), 0.60 eV for In on Sc (2−), 0.72 eV for the In vacancy (2−, spin 1/2), 1.09 eV for O on In (3−), 1.35 eV for O on Sc (3−), 1.09 eV for the Sc vacancy (2−, spin 1/2), 6.09 eV for In on O (3−), 4.19 eV for O on In (2−, spin 1/2), 2.18 eV for interstitial O (−, spin 1/2), 4.42 eV for O on Sc (2−, spin 1/2), 6.56 eV for In on O (2−, spin 1/2), 7.24 eV for In on O (−), 7.96 eV for O on In (−), 8.10 eV for O on Sc (−) and 9.40 eV for Sc on O (−, spin 1). Where a defect costs more at a greater charge, by these energies it never takes that charge with the Fermi level in the gap. Around the In vacancy (3−), its 6 nearest O (at first 2.13 to 2.26 Å away) move about 0.2 Å outwards.", "HSE06 often falls short in a gap this wide. DD-RSH-CAM, a hybrid whose exact exchange follows the crystal's screening in r²SCAN, puts the band edges 6.5 eV apart, by our DFT code and without spin–orbit coupling. In oxides that is often 0.5 eV or more too wide. With its edges in place of HSE06's, the same defects would give an n-type limit of 1.33 eV. In our tests on four oxides and nitrides, published n-type limits lay within about 0.2 eV of DD-RSH-CAM's, and three p-type ones between the two hybrids'.", "O on Sc (3+), O on In (3+) and O on In (2+) are left out, since each doesn't hold that charge here, and takes electrons from the valence band or from distant atoms. Sc on O (3−) and Sc on O (2−) are left out, since each doesn't hold that charge here, and gives electrons to the conduction band or to distant atoms. Whether a defect holds a charge was tested only in PBEsol or r²SCAN, so a state that is left out might be held with the Fermi level between r²SCAN's band edge and HSE06's. A hole or an electron in a wide orbital that is made of a band's own states is taken to move with that band's edge from r²SCAN to HSE06. The formation energies above include that change, which is 0.60 eV for In on Sc (2−) and 0.30 eV for In on Sc (−, spin 1/2)."]}, "run_times": {"this_property": ["Our DFT code, r²SCAN single point (30 atoms, 36 k-points): 14 s on 4 vCPUs (Intel Xeon).", "Our DFT code, HSE06 single point (30 atoms, 36 k-points): 87 s on 16 vCPUs (AMD EPYC).", "Our DFT code, r²SCAN single point with band energies (30 atoms, 72 k-points, bands at 4 k-points): 19 s on 4 vCPUs (AMD EPYC).", "Our DFT code, r²SCAN DFPT Γ-point phonons, permittivity and Born charges with their ground state (30 atoms, 36 k-points, further k-points of its own for the field's response): 64 s on 16 vCPUs (AMD EPYC).", "pydefect, finite-size charge corrections, 159 runs: 2 to 6 s each on 4 vCPUs, summing to 6.2 min.", "Our DFT code, r²SCAN DFPT permittivity and Born charges with their ground state (30 atoms, 36 k-points, further k-points of its own for the field's response): 4 s on one H100 GPU.", "Our DFT code, RPA@r²SCAN dielectric matrix at one q-point with its ground state (30 atoms, 4 k-points, 1,508 empty bands, 150 eV screening cutoff): 43 s on 16 vCPUs (AMD EPYC).", "Our DFT code, DD-RSH-CAM single point (30 atoms, 36 k-points): 98 s on 16 vCPUs (AMD EPYC).", "Its runs, timed or not, include those on the perfect crystal, and any on an element, but not those behind its hull of competing phases."]}}